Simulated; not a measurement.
{"formula": "NaAlW2O8", "space_group": "C2/c", "property": "orbital make-up of the electronic states", "method": {"name": "r²SCAN, with Löwdin's projections of the states", "program": "our DFT code", "known_error": "In our tests on 61 crystals, our DFT code and VASP agreed within 0.05 eV on a centre and 1 point on a share nine times in ten, but another choice of orbitals often changes a share by 10 to 60% of itself, and typically moves a centre by 0.1 eV, or by 0.3 for an early metal's d and 0.7 for a metal's p."}, "notes": ["Our DFT code projects the states on free atoms' orbitals, made orthogonal by Löwdin's method, and our own script averages over energy, so counts and shares are approximate.", "A shell's centre is the mean energy of the middle 80% of its filled states, over all its element's atoms, and its marks are the means around their 10% and 90% points. Its count includes its share of the bonds, so a formally empty shell has one too.", "What a shell has below the lowest energy that is counted, as in the 2s bands of N, O and F, is left out, so its count can be short.", "Energies are from the valence-band top, and states are counted down to −12 eV. A shell may have gaps between its marks, so its centre is a mean and needn't be a level. Weight in a distant band can pull a mark far out, and the centre too.", "The shares of the highest filled and the lowest empty state are means over any states that are degenerate with them. Those within 0.3 eV can differ, since a flatter band nearby can outweigh that state.", "The rest of the states lies in shells that aren't named, such as most elements' outer s, or in no orbital, as between the atoms. Most metals' empty p shells aren't projected on, so their neighbours' counts and shares take in part of that weight.", "These states are calculated without spin–orbit coupling, which would split W 5d.", "The remaining notes are on the crystal's structure and ground state.", "In a wide-gap oxide of Ti, V, Nb, Ta, Mo or W, the gap in r²SCAN is typically 0 to 15% below the measured edge of absorption, by our tests."], "caution": "The crystal's structure or ground state is in some doubt; see the notes after the results.", "values": {"filled_shells": {"Al 3p": {"electrons_per_atom": 0.6, "centre_eV": -4.38, "lower_mark_eV": -4.9, "upper_mark_eV": -2.0}, "W 5d": {"electrons_per_atom": 3.2, "centre_eV": -3.56, "lower_mark_eV": -4.9, "upper_mark_eV": -2.2}, "O 2p": {"electrons_per_atom": 4.9, "centre_eV": -2.06, "lower_mark_eV": -4.5, "upper_mark_eV": -0.3}}, "shares_within_0.3_eV_of_the_valence_band_top_percent": {"O 2p": 98, "W 5d": 1, "the rest": 2}, "shares_within_0.3_eV_of_the_conduction_band_bottom_percent": {"W 5d": 61, "O 2p": 30, "Al 3p": 1, "the rest": 8}, "shares_of_the_highest_filled_state_percent": {"O 2p": 99, "the rest": 1}, "shares_of_the_lowest_empty_state_percent": {"W 5d": 61, "O 2p": 28, "the rest": 11}}, "structure": {"cell": {"a": 9.676, "b": 5.272, "c": 13.154, "beta": 90.87}, "sites": [["Na", "4e", 0, 0.0805, 0.25], ["Al", "4a", 0, 0, 0], ["W", "8f", 0.1735, 0.4658, 0.6218], ["O", "8f", 0.0724, 0.1789, 0.6136], ["O", "8f", 0.0918, 0.2975, 0.0468], ["O", "8f", 0.1531, 0.0819, 0.4209], ["O", "8f", 0.173, 0.4188, 0.2458]], "relaxed_in": "r²SCAN", "starting_structure": "a calculated one from the Materials Cloud three-dimensional crystals database, as copied in the data set Massive Atomic Diversity"}, "ground_state": {"method": "r²SCAN", "program": "our DFT code", "energy_above_hull_meV_per_atom": 20, "magnetic_order": "none"}, "notes_on_the_results": {"notes": ["The remaining notes are on the crystal's structure and ground state.", "The crystal lies 20 meV per atom above another structure of this formula, one built by analogy with a form of NaGaW₂O₈, in space group P2/c."]}, "run_times": {"this_property": ["Our DFT code, r²SCAN single point with density of states (24 atoms, 108 k-points, 720-point k-mesh for the density of states): 44 s on 16 vCPUs (AMD EPYC)."]}}